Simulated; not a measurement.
{"step": "CHCHCH* → C2H2* + CH*", "face": "Rh(100)", "about": "Part of a network of reactions for the thermal atomic layer deposition of Rh on itself. The slab was cut from the crystal at rev-vdW-DF2's lattice (a = 3.811 Å), and is 7.6 Å thick, with its lowest 60% of atoms held. In rev-vdW-DF2 its surface energy is 14% above that of the lowest face that was tried, (111). In rev-vdW-DF2's tests of this slab with Cl, CO and an adatom, a finer k-mesh than the energies' moved an energy of adsorption by up to 0.01 eV (0.6%), a wider cell (where the site was the same) by 0.007 eV (0.4%), and more held layers by 0.02 eV (1.1%), where the percentages are of those energies' mean size.", "method": "Plane-wave PAW DFT in our DFT code. rev-vdW-DF2 made the structures and vibrations, from starts that learned potentials proposed, and r²SCAN+rVV10, optB88-vdW and RPBE are single points on those structures. optB88-vdW is close kin to rev-vdW-DF2, so their agreement shows little, and RPBE has no dispersion, so it binds large fragments too weakly. A star marks what is adsorbed. Each fragment is alone in its cell on a clean face, where a film that grows is crowded and rough. Energies are electronic, with no zero-point energy unless they say so. The slab is Rh80, with its lowest 48 atoms held, in a cell of 1.16 nm² by 25 Å, with a dipole correction. Its k-mesh is 2×2 shifted for structures and 3×3 for energies, which are extrapolated from a Gaussian smearing of 0.2 eV. Each energy had a search for lower electronic states. rev-vdW-DF2's also tested for a magnet, and the other methods have spin only where it found one. Wavenumbers are with the slab held still, so by the reduced mass the stretch of a bond to one of its atoms is too low, by up to about half where that atom is much the lighter. Reactants and products are each at their lowest found, and apart, from runs that aren't among those timed here. Atoms count as bonded within 1.22 times the sum of their covalent radii plus 0.1 Å, and hollows of different stacking aren't told apart.", "search": "The learned potential PET-MAD began 18 scans and 40 guesses with the bonds half made, and refined the lowest, which it also tried at 24 other places. Another learned potential climbed from 32 copies of the lowest tops. DFT tried 2 of the lowest paths, and a lower one may exist. Moves between sites and conformers are taken to be faster than the step. One calculator jumped between all these structures, which is the likely cause of any warning on its trajectory's energy.", "known_errors": ["Against 15 barriers of small molecules on Ru, Rh, Ir and NiAl, derived from measurements (three are those of functionals that match molecular beams, one of them RPBE), the mean absolute error was 0.41 eV (46% of the mean size) in rev-vdW-DF2, 0.50 (55%) in r²SCAN+rVV10, 0.35 (39%) in optB88-vdW and 0.16 (18%) in RPBE. On average rev-vdW-DF2 put the 7 from the gas 0.56 eV (77%) too low, the 5 splittings on the surface 0.29 eV (31%) too low and the 3 recombinations 0.28 eV (22%) too high. In rev-vdW-DF2, 29 differences between them of over 0.2 eV (0.87 on average) were 58% off, and 86% had the right sign. So rev-vdW-DF2 missed our pass mark (0.2 eV and 25%, with differences under 50% off and 85% right in sign). RPBE met it. Trends between faces are barely tested. No measured case had a halogen, a precursor or a large ligand, or was on Mo or a silicide.", "A random 162 steps were searched again on PET-MAD alone, about three times as hard and from another seed. In rev-vdW-DF2 its top was over 0.1 eV lower (about 14% of a typical barrier) in 24, and that much higher in 11. Only 10 of the lower ones were converged saddles that lead to the products, and those were at most 0.5 eV lower.", "As a test of the program alone, VASP made r²SCAN+rVV10 single points on the same structures for 1099 steps of smaller fragments without spin. Its barriers differed from our DFT code's by a mean 0.004 eV (0.6% of their mean size), and by at most 0.03."], "outcome": "The top is a saddle that was converged on DFT's forces, with a negative curvature along its mode. DFT relaxations from its two sides gave the structures before and after it. Those could stop at 0.05 eV/Å, so either may be a shelf and no true minimum.", "top_above_the_reactants_eV": {"rev-vdW-DF2": 0.88, "r²SCAN+rVV10": 0.86, "optB88-vdW": 1.03, "RPBE": 0.97, "range": "0.17 eV, 18% of their mean size (0.17 eV without RPBE)"}, "reaction_energy_eV": {"rev-vdW-DF2": -0.71, "r²SCAN+rVV10": -0.81, "optB88-vdW": -0.6, "RPBE": -0.64, "range": "0.21 eV, 30% of their mean size (0.21 eV without RPBE)", "signs": "agree"}, "rates": {"about": "By transition-state theory, at kT/h over the highest in free energy of the top and the two sides, with no tunnelling, diffusion or count of equivalent paths. Where two fragments meet, a constant is per site, and is to be multiplied by both coverages. The adsorbate's atoms vibrate harmonically on a rigid slab, with imaginary modes and those under 50 cm⁻¹ raised to that, which understates the entropy of what is loosely bound.", "°C": [200, 300, 400], "forward": {"rev-vdW-DF2_zero_point_change_to_the_top_eV": -0.11, "rev-vdW-DF2_prefactor_over_the_top_at_300_°C_per_s": "1.0e+13", "log10_rate_constant_per_s": {"rev-vdW-DF2": [4.7, 6.2, 7.3], "r²SCAN+rVV10": [4.9, 6.4, 7.4], "optB88-vdW": [3.1, 4.9, 6.2], "RPBE": [3.7, 5.4, 6.6], "range": [1.8, 1.5, 1.2], "range_without_RPBE": [1.8, 1.5, 1.2]}}, "backward": {"rev-vdW-DF2_zero_point_change_to_the_top_eV": 0.0, "rev-vdW-DF2_prefactor_over_the_top_at_300_°C_per_s": "1.0e+13", "log10_rate_constant_per_s": {"rev-vdW-DF2": [-3.9, -0.9, 1.2], "r²SCAN+rVV10": [-4.8, -1.7, 0.5], "optB88-vdW": [-4.3, -1.3, 0.9], "RPBE": [-4.2, -1.1, 1.0], "range": [0.9, 0.8, 0.7], "range_without_RPBE": [0.9, 0.8, 0.7]}}}, "in_rev-vdW-DF2": {"apart": {"CHCHCH*": "C to 2 Rh (×2)", "CH*": "C to 4 Rh", "C2H2*": "C to 2 Rh (×2)"}, "along_the_path": {"before": {"eV_against_the_top_on_the_structures_mesh": -0.83, "parting_C1–C3_Å": 1.43, "bonded": "C to 2 Rh (×2)"}, "top": {"eV_against_the_top_on_the_structures_mesh": 0.0, "parting_C1–C3_Å": 1.68, "bonded": "C to 4 Rh; C to 2 Rh (×2)"}, "after": {"eV_against_the_top_on_the_structures_mesh": -1.02, "parting_C1–C3_Å": 2.52, "bonded": "C to 4 Rh; C to 2 Rh (×2)"}}, "at_the_top": {"bonds_to_the_slab_Å": {"C1–Rh(s)": [2.07, 2.07, 2.29, 2.29], "C3–Rh(s)": [2.16, 2.16], "C5–Rh(s)": [2.07, 2.07]}, "own_bonds_Å": {"C1–H2": 1.11, "C1–C3": 1.68, "C3–H4": 1.1, "C3–C5": 1.46, "C5–H6": 1.11}, "bader_charge_e": -0.59, "bader_charges_e": {"C1": -0.37, "H2": 0.08, "C3": -0.21, "H4": 0.07, "C5": -0.22, "H6": 0.06}, "work_function_eV": {"clean": 5.37, "with_it": 4.89}, "d_band_centre_of_the_bonded_atoms_when_clean_eV": -1.7, "largest_move_of_a_slab_atom_Å": 0.17, "wavenumbers_cm-1": "335i 175 190 332 402 412 430 593 657 729 816 922 1084 1104 1237 2884 2888 2996", "structure_Å": "C1 0.00 0.00 1.08; H2 0.00 0.58 2.02; C3 0.01 -1.56 1.70; H4 0.01 -1.36 2.78; C5 0.00 -2.99 1.39; H6 0.00 -3.60 2.32; Rh(s) -1.44 -1.16 0.14; Rh(s) -1.34 1.52 0.02; Rh(s) 1.44 -1.16 0.14; Rh(s) 1.34 1.52 0.02; Rh(s) -1.33 -3.84 0.06; Rh(s) 1.33 -3.84 0.06"}}, "run_times": ["a search for a fragment's poses with the learned potential PET-MAD (86 atoms): 551 s on 16 vCPUs (AMD EPYC).", "a search for a step's saddles with the learned potential PET-MAD (86 atoms): 1,148 s on 16 vCPUs (AMD EPYC).", "rev-vdW-DF2 search for a saddle and its ends in our DFT code, with the learned potential PET-MAD choosing the steps (86 atoms): 926 s on 16 vCPUs (Intel Xeon).", "rev-vdW-DF2 relaxation of a slab in our DFT code (80 atoms): 67 s on 16 vCPUs (Intel Xeon).", "rev-vdW-DF2 single point on a slab in our DFT code, with a search for lower electronic states, 3 runs (80 to 86 atoms): 36 to 570 s each on 16 vCPUs (AMD EPYC).", "r²SCAN+rVV10 single point on a slab in our DFT code, with a search for lower electronic states, 2 runs (80 to 86 atoms): 157 to 217 s each on 16 vCPUs (AMD EPYC).", "optB88-vdW single point on a slab in our DFT code, with a search for lower electronic states, 2 runs (80 to 86 atoms): 129 to 207 s each on 16 vCPUs (Intel Xeon).", "RPBE single point on a slab in our DFT code, with a search for lower electronic states, 2 runs (80 to 86 atoms): 51 to 153 s each on 16 vCPUs (AMD EPYC, Intel Xeon).", "searches for saddles and their ends with a learned potential, and not DFT (86 atoms): 24 s on one shared H100.", "rev-vdW-DF2 force constants of an adsorbate by finite differences in our DFT code (86 atoms): 1,299 s on 16 vCPUs (Intel Xeon)."]}